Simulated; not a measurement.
{"step": "a step that breaks As79–In88 and F228–H229 and forms As79–H229, which the search gave in place of In• + HF → In–F + H", "site": "a dangling bond on In, backed by two As and one O", "place": "0.3 Å into the InAs from interface 1, the upper cation-terminated (001) face of InAs under HfO₂", "stack": "HfO₂ on In-terminated InAs(001)", "model": "The clean cell has 227 atoms and is 12.2 × 12.2 Å in the plane. It repeats 16 Å of InAs and 12 Å of amorphous HfO₂, with no vacuum. The cell is a periodic stack of 16 Å of InAs(001), at its own r²SCAN lattice in the plane, and 12 Å of amorphous HfO₂, of about 9.9 g/cm³. The channel's two faces have 35 In–O and 2 In–H bonds. The film has just enough oxygen to close every shell. The learned potentials NEP89 and PET-MAD melted the film and cooled it over about 160 ps, with restraints that kept the faces' chosen bonds, the layers and a small dipole, and kept it from crystallising. It was chosen from several such quenches for a clean gap and a weak field in the channel, in r²SCAN. r²SCAN made and undid 24 defects in it, to let it settle, and relaxed its atoms and its period. A real interface has many local structures, and this is only one model.", "method": "Plane-wave PAW DFT in our DFT code, with waves that fade out about a cutoff of 510 eV and end at 561, the one k-point (¼, ¼, ¼) and 0.01 eV of Gaussian smearing. A model of springs sketched routes for this step, with its possible partners and the sides from which they meet. A learned potential followed those, and proposed 2 routes. The meta-GGA r²SCAN took a single point at each one's top, and relaxed the ends of each, with all atoms free in a fixed lattice. It ran a climbing-image nudged elastic band of five inner images on 1 of them. The screened hybrid HSE06 then relaxed that route's ends and band again. The values in the double range-separated hybrid HISS and the long-range corrected hybrid LC-ωPBE are single points on HSE06's structures. The values in r²SCAN+rVV10 and the GGA RPBE are single points on r²SCAN's structures. The periodic images of each stage's fitted dipole are removed by this study's own model of layered dielectrics. Every functional's start, top and end were solved with a search for lower electronic states. This is one step at one site of one model, and another mechanism can be lower. The energies have no vibrations, tunnelling or temperature.", "known_errors": "Against 10 measured activation energies of H₂'s reaction with dangling bonds and of the H's loss, with zero-point terms, HSE06 was 0.35 eV off on average (16% of their size). That missed our marks, but beat predicting no change between like cases. The others' mean misses were: HISS 0.36 eV (17%), r²SCAN 0.39 eV (18%). At the Si and Ge of a channel, its barriers counted from H₂ in the gas were on average 0.33 eV too low (21%), and its energies to free an H atom 0.48 eV too high (18%). Some of the measured barriers count from H₂ dissolved in the oxide, which could move that first error by 0.1 eV (6%) either way. Those are all in Si, SiGe, SiC or SiO₂, and no other material's, passivant's or step's energy was checked. In 162 cases drawn at random, a wider search from another seed found a top over 0.1 eV lower in r²SCAN for 11, by up to 1.05 eV (65% of its barrier). In 124 cases, VASP's r²SCAN barrier on the same structures differed by 0.01 eV on average (0.9%). A site alone was relaxed once from the clean stack's structure, with no search for lower forms. ", "notes": ["The path was begun for the named step, so a more direct one between these ends can be much lower.", "In HSE06 the start reacted as it relaxed, so it was relaxed again with In88–F228 held apart, at about a learned potential's distance. It is no minimum, and energies that count from it depend on that distance.", "In HSE06 and r²SCAN the H that is given off ends bonded to As79, and not as a free atom.", "In HSE06 the path dips at least 0.05 eV under its start on that side of the top, so the barrier from that dip is higher."], "conventions": "The reaction energy is the end's less the start's. Each is this route's own local minimum, with the reactants or the products side by side, and their lowest form can lie well under it. Atoms keep their numbers in the clean stack, but for added ones and the site's own H, which follow those, and z runs across the layers. Each near atom is given in one periodic image, so a bond may cross the cell's edge. An IAO charge is an atom's charge in our DFT code's intrinsic atomic orbitals.", "bonds_in_HSE06": {"broken": ["As79–In88", "F228–H229"], "formed": ["As79–H229"]}, "barrier_eV": {"HSE06": 0.49, "HISS": 0.46, "LC-ωPBE": 0.34, "r²SCAN": 0.4, "r²SCAN+rVV10": 0.41, "RPBE": 0.46}, "reverse_barrier_eV": {"HSE06": 0.85, "HISS": 0.95, "LC-ωPBE": 0.99, "r²SCAN": 0.8, "r²SCAN+rVV10": 0.79, "RPBE": 0.76}, "reaction_energy_eV": {"HSE06": -0.37, "HISS": -0.49, "LC-ωPBE": -0.65, "r²SCAN": -0.4, "r²SCAN+rVV10": -0.38, "RPBE": -0.29}, "eV over the neutral dangling bond alone and HF in the gas": {"start": {"HSE06": 0.09, "HISS": 0.0, "LC-ωPBE": -0.04, "r²SCAN": -0.18, "r²SCAN+rVV10": -0.37, "RPBE": 0.54}, "top": {"HSE06": 0.57, "HISS": 0.46, "LC-ωPBE": 0.31, "r²SCAN": 0.22, "r²SCAN+rVV10": 0.04, "RPBE": 1.01}, "end": {"HSE06": -0.28, "HISS": -0.48, "LC-ωPBE": -0.69, "r²SCAN": -0.58, "r²SCAN+rVV10": -0.75, "RPBE": 0.25}}, "eV over the neutral passivated site alone and a free H atom": {"start": {"HSE06": -0.95, "HISS": -0.86, "LC-ωPBE": -0.77, "r²SCAN": -0.97, "r²SCAN+rVV10": -1.03, "RPBE": -0.8}, "top": {"HSE06": -0.46, "HISS": -0.4, "LC-ωPBE": -0.43, "r²SCAN": -0.57, "r²SCAN+rVV10": -0.62, "RPBE": -0.34}, "end": {"HSE06": -1.32, "HISS": -1.35, "LC-ωPBE": -1.42, "r²SCAN": -1.38, "r²SCAN+rVV10": -1.41, "RPBE": -1.1}}, "reaction_energy_between_the_separated_parts_eV": {"HSE06": 1.03, "HISS": 0.86, "LC-ωPBE": 0.73, "r²SCAN": 0.79, "r²SCAN+rVV10": 0.66, "RPBE": 1.35}, "agreement_of_the_functionals": {"spread_of_the_barrier": "0.15 eV, or 31% of HSE06's barrier", "all_give_the_reaction_energy_one_sign": true}, "paths": {"HSE06": {"distance_along_it_angstrom": [0.0, 0.78, 1.28, 1.89, 2.57, 3.36, 4.02], "uncorrected_energy_eV": [0.0, -0.05, 0.02, 0.48, 0.19, -0.27, -0.37], "lengths_angstrom": {"As79–In88": [2.99, 3.07, 3.11, 3.26, 3.44, 3.63, 3.77], "As79–H229": [2.91, 2.3, 2.44, 2.46, 2.03, 1.56, 1.53], "In88–F228": [3.19, 3.11, 3.12, 3.14, 3.26, 2.97, 2.66], "F228–H229": [0.96, 0.96, 0.97, 1.41, 2.08, 2.41, 2.5]}}, "r²SCAN": {"distance_along_it_angstrom": [0.0, 0.53, 1.03, 1.61, 2.23, 2.84, 3.41], "uncorrected_energy_eV": [0.0, 0.05, 0.4, 0.25, -0.05, -0.33, -0.4], "lengths_angstrom": {"As79–In88": [2.98, 3.08, 3.24, 3.46, 3.45, 3.65, 3.74], "As79–H229": [2.97, 2.67, 2.58, 2.34, 1.74, 1.57, 1.54], "In88–F228": [3.19, 3.13, 3.18, 3.33, 3.16, 2.88, 2.6], "F228–H229": [0.98, 0.99, 1.45, 2.0, 2.26, 2.44, 2.51]}}}, "hydrogen's_vibrations_in_r²SCAN": {"moving_atoms_with_all_others_held": ["H229"], "harmonic_modes_per_cm": {"start": [344, 683, 2745], "top": ["317i", 474, 1009], "end": [510, 570, 1795]}, "zero_point_energy_to_add_eV": {"barrier": {"H": -0.142, "D": -0.1}, "reverse_barrier": {"H": -0.086, "D": -0.061}, "reaction_energy": {"H": -0.056, "D": -0.039}}}, "rates": {"about": "Estimates as (kT/h) exp(−barrier/kT), with any zero-point term above, and with no entropy or tunnelling. They are for atoms that already lie as at that end, so the supply of a reactant isn't in them. A barrier under 0.15 eV has none, nor has a path with no top between its ends, or an end that is held or that lies over a dip. The isotope ratio is from the harmonic partition functions of the modes above. An error of 0.1 eV is a factor of 18 at 125 °C, and of 6 at 400 °C.", "forward at 125 °C": {"log10_per_second": {"r²SCAN": 9.7, "r²SCAN+rVV10": 9.5, "RPBE": 8.9}, "spread_in_decades": 0.8, "rate_over_that_with_D_for_every_moving_H": 3.7}, "forward at 400 °C": {"log10_per_second": {"r²SCAN": 11.2, "r²SCAN+rVV10": 11.1, "RPBE": 10.8}, "spread_in_decades": 0.4, "rate_over_that_with_D_for_every_moving_H": 2.3}, "reverse at 125 °C": {"log10_per_second": {"HSE06": 3.2, "HISS": 2.0, "LC-ωPBE": 1.5, "r²SCAN": 3.9, "r²SCAN+rVV10": 4.0, "RPBE": 4.4}, "spread_in_decades": 2.9, "rate_over_that_with_D_for_every_moving_H": 2.2}, "reverse at 400 °C": {"log10_per_second": {"HSE06": 7.4, "HISS": 6.7, "LC-ωPBE": 6.4, "r²SCAN": 7.8, "r²SCAN+rVV10": 7.9, "RPBE": 8.1}, "spread_in_decades": 1.7, "rate_over_that_with_D_for_every_moving_H": 1.7}}, "electrons_in_HSE06": {"gap of InAs, eV": 0.25, "start": {"iao_charges": {"F228": -0.42, "H229": 0.38, "In88": 0.46}, "hirshfeld_spins": {"In88": 0.31, "As79": 0.13, "As80": 0.09, "H229": 0.08}, "localised orbitals over the valence edge of InAs": [{"eV": 0.23, "spin": "up", "filling": 1.0, "largest_shares": {"In88": 0.18, "As79": 0.16, "H229": 0.14, "As80": 0.09}}, {"eV": 1.22, "spin": "down", "filling": 0.0, "largest_shares": {"In88": 0.15, "H229": 0.09, "As79": 0.08, "As80": 0.06}}]}, "top": {"iao_charges": {"F228": -0.5, "H229": 0.11, "In88": 0.62}, "hirshfeld_spins": {"As79": 0.36, "In88": 0.15, "H229": 0.09, "F228": 0.06}, "localised orbitals over the valence edge of InAs": [{"eV": 0.78, "spin": "down", "filling": 0.0, "largest_shares": {"As79": 0.28, "H229": 0.13, "In88": 0.09, "In70": 0.05}}]}, "end": {"iao_charges": {"F228": -0.54, "H229": -0.01, "In88": 0.66}, "hirshfeld_spins": {"In88": 0.38, "As80": 0.16, "As79": 0.07}, "localised orbitals over the valence edge of InAs": [{"eV": 0.4, "spin": "up", "filling": 1.0, "largest_shares": {"In88": 0.28, "As80": 0.17, "H229": 0.08, "As79": 0.06}}]}}, "ends_in_HSE06": {"start": [{"atom": "F228", "bonds_angstrom": {"H229": 0.964, "Hf130": 2.436}, "bond_angles_degrees": [113.4]}, {"atom": "H229", "bonds_angstrom": {"F228": 0.964}}, {"atom": "In88", "bonds_angstrom": {"O91": 2.15, "O95": 2.346, "As80": 2.64, "As79": 2.995}, "bond_angles_degrees": [79.3, 90.6, 101.8, 102.4, 105.0, 166.4]}], "end": [{"atom": "F228", "bonds_angstrom": {"Hf130": 2.029}}, {"atom": "H229", "bonds_angstrom": {"As79": 1.533}}, {"atom": "In88", "bonds_angstrom": {"O95": 2.202, "O91": 2.262, "As80": 2.686}, "bond_angles_degrees": [79.9, 92.6, 100.6]}]}, "near_atoms_in_HSE06_angstrom": {"start": {"H229": [-0.42, -0.61, 0.25], "F228": [-1.36, -0.73, 0.41], "In88": [1.72, -0.23, -0.27], "As79": [-0.26, 1.21, -2.02], "O198": [-0.36, 1.77, 2.41], "Hf130": [-2.26, 0.77, 2.1], "O122": [-1.0, -0.68, 3.03], "O136": [0.51, -2.97, 1.6], "O97": [-2.98, 1.4, 0.21], "O95": [2.93, -1.17, 1.5], "O91": [3.25, 1.25, 0.0], "O182": [2.2, 1.32, 2.56], "In85": [-2.0, 2.81, -0.93], "Hf215": [0.71, 0.4, 3.71], "As80": [2.75, -1.98, -1.95], "In71": [-1.99, -0.23, -3.43], "Hf117": [-0.85, -2.75, 2.96], "In87": [-2.36, -3.46, -0.55], "O96": [-3.81, -0.52, 1.76], "O99": [-2.3, -3.27, 1.61], "As76": [-3.68, -1.62, -1.88], "Hf154": [4.06, 0.61, 1.73], "In70": [0.98, 2.65, -3.8], "In84": [-4.73, 0.18, -0.11]}, "top, those over 0.1 Å from the start": {"H229": [0.0, 0.0, 0.0], "F228": [-1.24, -0.35, 0.57], "In88": [1.79, -0.32, -0.25], "As79": [-0.39, 1.27, -2.07], "O122": [-1.04, -0.71, 3.15], "O97": [-3.12, 1.46, 0.21], "In85": [-2.12, 2.85, -0.91]}, "end, those over 0.1 Å from the start": {"H229": [0.21, 0.72, -1.4], "F228": [-0.96, -0.14, 0.64], "In88": [1.62, -0.34, -0.01], "As79": [-0.68, 1.5, -2.38], "O198": [-0.33, 1.8, 2.55], "Hf130": [-2.18, 0.73, 2.01], "O122": [-1.02, -0.72, 3.17], "O97": [-3.1, 1.43, 0.19], "In85": [-2.27, 2.95, -0.88], "As80": [2.61, -1.97, -1.91], "In71": [-2.18, -0.31, -3.56], "In70": [1.01, 2.75, -3.91]}}, "run_times": ["r²SCAN relaxation in our DFT code (227 atoms): 196 s on 16 vCPUs (AMD EPYC).", "r²SCAN single point with a search for lower states in our DFT code, 6 runs (226 to 228 atoms): 204 to 461 s each on 32 vCPUs (AMD EPYC).", "sketches of the reaction's routes from a model of springs, 2 runs: 4 to 6 s each on 2 vCPUs (AMD EPYC).", "searches for saddles and their ends with a learned potential, and not DFT, 2 runs (228 atoms): 43 to 60 s each on one shared H100.", "r²SCAN single point in our DFT code, 5 runs (228 atoms): 125 to 294 s each on 32 vCPUs (AMD EPYC 9755, Intel Xeon).", "r²SCAN relaxation of a reaction's end in our DFT code, 11 runs (228 atoms): 20 to 59 s each on one H100.", "r²SCAN elastic band in our DFT code, 2 runs (228 atoms): 163 to 181 s each on one H100.", "r²SCAN relaxation of a reaction's end in our DFT code, 2 runs (226 to 228 atoms): 188 to 468 s each on 32 vCPUs (AMD EPYC).", "r²SCAN relaxation of a reaction's end in our DFT code (227 atoms): 265 s on 16 vCPUs (Intel Xeon).", "HSE06 relaxation in our DFT code (227 atoms): 31 s on one H200.", "HSE06 single point with a search for lower states in our DFT code, 2 runs (226 to 227 atoms): 84 to 90 s each on one H200.", "HSE06 relaxation of a reaction's end in our DFT code (228 atoms): 4,830 s on 32 vCPUs (AMD EPYC).", "HSE06 relaxation of a reaction's end in our DFT code, 3 runs (227 to 228 atoms): 33 to 56 s each on one H100.", "HSE06 elastic band in our DFT code (228 atoms): 485 s on one H100.", "HSE06 single point with a search for lower states in our DFT code, 4 runs (227 to 228 atoms): 89 to 116 s each on one H100.", "HSE06 relaxation of a reaction's end in our DFT code (226 atoms): 36 s on one H200.", "HISS single point with a search for lower states in our DFT code, 4 runs (227 to 228 atoms): 95 to 135 s each on one H100.", "HISS single point with a search for lower states in our DFT code, 2 runs (226 to 227 atoms): 110 to 124 s each on one H200.", "RPBE single point with a search for lower states in our DFT code, 6 runs (226 to 228 atoms): 130 to 429 s each on 32 vCPUs (AMD EPYC, Intel Xeon).", "r²SCAN+rVV10 single point with a search for lower states in our DFT code, 6 runs (226 to 228 atoms): 159 to 1,944 s each on 32 vCPUs (AMD EPYC, Intel Xeon).", "LC-ωPBE single point with a search for lower states in our DFT code, 4 runs (227 to 228 atoms): 184 to 271 s each on one H100.", "LC-ωPBE single point with a search for lower states in our DFT code, 2 runs (226 to 227 atoms): 165 to 189 s each on one H200.", "r²SCAN displacements of hydrogen in our DFT code, 3 runs (228 atoms): 435 to 1,376 s each on 32 vCPUs (AMD EPYC, Intel Xeon).", "search of the reaction's routes with the learned potential PET-MAD (228 atoms): 758 s on 16 vCPUs (Intel Xeon)."]}